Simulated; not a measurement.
{"formula": "Ti5TaZn4", "space_group": "P4/mmm", "property": "magnetic moments under pressure", "method": {"name": "r²SCAN, from cells of slightly less and more volume with the shape and atoms relaxed, at 0 K", "program": "dft", "known_error": "In our tests of r²SCAN on three strongly magnetic metals, the net moment's fall with pressure was within 12% of the measured one in two of them, but three times too small in YFe₂, and in 29 crystals whose d ln m/d ln V was 1 or more, another meta-GGA found no magnetic order in half, and typically differed by a factor of two in the rest."}, "notes": ["The values leave out spin–orbit coupling.", "The remaining notes are on the crystal's structure and ground state.", "r²SCAN can give a metal moments that are too large, or that the real one lacks, and can choose the wrong order."], "structure": {"cell": {"a": 3.207, "c": 15.46}, "sites": [["Ti", "1a", 0, 0, 0], ["Ti", "2g", 0, 0, 0.1953], ["Ti", "2g", 0, 0, 0.3932], ["Ta", "1d", 0.5, 0.5, 0.5], ["Zn", "2h", 0.5, 0.5, 0.097], ["Zn", "2h", 0.5, 0.5, 0.2945]], "relaxed_in": "r²SCAN", "starting_structure": "a calculated one from the Alexandria database"}, "values": {"log_moment_slope_with_log_volume": 5.31, "hydrostatic_bulk_modulus_GPa": 116}, "ground_state": {"method": "r²SCAN", "program": "dft", "energy_above_hull_meV_per_atom": 41, "magnetic_order": "antiferromagnetic"}, "notes_on_the_results": {"notes": ["With 2% less and more volume (steps of 0.02 in ln V), and the shape and atoms relaxed, in the same magnetic order, the pressure changes by +2.42 and −2.21 GPa, which is a bulk modulus of 116 GPa. Each 1% of volume changes a by 0.45% and c by 0.10%.", "The integral of the spin density's size, which is 0.47 μB per atom, changes by −10.89% when squeezed and by +10.34% when stretched, so d ln m/d ln V is 5.31."]}, "run_times": {"this_property": ["r²SCAN relaxation in a fixed cell, 7 runs (20 atoms, 288 k-points, spin-polarised): from 32 s (1 step) to 70 s (3 steps) on 16 vCPUs (AMD EPYC), summing to 5.6 min."]}}